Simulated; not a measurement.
{"series": "Wet etching of Si(OSiH₃)(OH)₂–CH₃, with 3 further water molecules", "what_changes": "the etchant", "about": "These values are gathered from the members' own records, and the series may have further members that aren't given here. A pair of members is compared in the methods that have both. The methods disagree on it if two put it in opposite orders, each by more than any stated margin, and it's otherwise too close to tell if one is within that margin. Signs are counted likewise. A percentage is null where the mean size is within the margin. Agreement between methods doesn't show that they're right.", "quantities": [{"quantity": "the free-energy barrier at 25 °C, in kJ/mol, as the largest rise from the separate reactants, their complex or an intermediate", "methods_and_checks": ["Each cluster is a free molecule, whose name gives the bond that breaks after a dash, or as atoms 1 and 2 of its SMILES, and one step's rate isn't a film's etch rate. The functionals' values are def2-TZVPD single points by PySCF 2.15.1, in SMD water unless another continuum is named, on B3LYP-D4's structures, which a learned potential proposed, and with B3LYP-D4's vibrations. Any CCSD(T) is Psi4 1.11's DLPNO, with MP2's correction to the basis limit and ωB97M-V's solvation. The separate reactants are the cluster alone, and the etchant with its waters, each at 1 mol/L but for water, which is pure. Every method's barrier is along the path whose top is the lowest found by ωB97M-V, though it may start from a minimum beside that path, and every method's highest free energy is on that same path, which needn't be the lowest by the other methods. These calculations missed their check against measurements. ωB97M-V's barriers are 13 kJ/mol (17%) off on average for molecules in water, and order 49 of 53 clearly different pairs rightly, but its differences are about as far off as the measured ones are large. Against films' etch rates it's 27 kJ/mol (30%) off for Si, Ge and their compounds, and 44 (54%) too low for metals' oxides. It orders only 24 of 35 clear pairs of films rightly, and wrongly makes nitride faster than silica in dilute HF, and Ge slower than Si in H₂O₂.", {"for": ["OH⁻", "H₃O⁺ (hydrolysis)", "water, helped by NH₃", "water, helped by ethylenediamine", "OH⁻ with N(CH₃)₄⁺"], "about": "Water's own path also runs in such a bath, so a barrier above water's doesn't mean that this etchant slows the step."}, {"for": ["H₃O⁺ (hydrolysis)"], "about": "H₃O⁺ has to stay beside the bond, and one of its own few waters attacks, so its barrier is probably higher than in a bath. "}, {"for": ["two HF", "HF with H₃O⁺", "F⁻ with NH₄⁺", "OH⁻ with N(CH₃)₄⁺", "H₂O₂ with F⁻, as an oxidant", "H₂SO₅, as an oxidant"], "about": "The etchant's parts start together, and the cost of bringing them together from a dilute bath is left out."}, {"for": ["H₂O₂, as an oxidant", "HO₂⁻, as an oxidant", "peracetic acid, as an oxidant", "H₂O₂ with F⁻, as an oxidant", "H₂SO₅, as an oxidant"], "about": "In our oxidations by peroxides, ωB97M-V is on average 14 kJ/mol (about 12% of the barrier) above CCSD(T) at 100 highest saddles whose O–O is over 1.7 Å, by up to 49, but on average level with it at 292 shorter ones. So a barrier with a long O–O is probably too high, and its choice between two mechanisms with unlike O–O lengths is unreliable."}, {"for": ["H₂O₂, as an oxidant", "HO₂⁻, as an oxidant", "peracetic acid, as an oxidant", "H₂O₂ with F⁻, as an oxidant", "H₂SO₅, as an oxidant"], "about": "The products' complex is the lowest oxidised form that was found, which may lie further steps beyond the last saddle."}], "members": [{"member": "water", "note": "Associative. Its record lists a doubt.", "ωB97M-V": 199.3, "PBE0-D3(BJ)": 193.4, "r²SCAN-D4": 180.0, "LC-ωPBE-D3(BJ)": 202.6, "CCSD(T)": 211.1, "ωB97M-V in C-PCM": 205.2}, {"member": "OH⁻", "note": "Associative. Its record lists a doubt.", "ωB97M-V": 125.5, "PBE0-D3(BJ)": 135.3, "r²SCAN-D4": 131.7, "LC-ωPBE-D3(BJ)": 138.5, "CCSD(T)": 128.9, "ωB97M-V in C-PCM": 127.4}, {"member": "H₃O⁺ (hydrolysis)", "note": "Dissociative.", "PBE0-D3(BJ)": 168.3, "r²SCAN-D4": 160.3, "LC-ωPBE-D3(BJ)": 179.6, "CCSD(T)": 185.1, "ωB97M-V in C-PCM": 174.2}, {"member": "HF", "note": "Associative.", "ωB97M-V": 162.5, "PBE0-D3(BJ)": 161.4, "r²SCAN-D4": 146.2, "LC-ωPBE-D3(BJ)": 164.0, "CCSD(T)": 172.4, "ωB97M-V in C-PCM": 170.2}, {"member": "F⁻", "note": "Associative.", "ωB97M-V": 164.2, "PBE0-D3(BJ)": 163.1, "r²SCAN-D4": 151.3, "LC-ωPBE-D3(BJ)": 179.7, "CCSD(T)": 166.1, "ωB97M-V in C-PCM": 158.4}, {"member": "HF₂⁻", "note": "Associative.", "ωB97M-V": 163.5, "PBE0-D3(BJ)": 164.8, "r²SCAN-D4": 146.7, "LC-ωPBE-D3(BJ)": 169.4, "ωB97M-V in C-PCM": 167.4}, {"member": "two HF", "note": "Associative. Its zero leaves out the coming together of HF and HF from a dilute bath, whose free energy is +4 kJ/mol by ωB97M-V at 1 mol/L, from three waters round each.", "ωB97M-V": 170.9, "PBE0-D3(BJ)": 169.4, "r²SCAN-D4": 151.3, "LC-ωPBE-D3(BJ)": 172.9, "ωB97M-V in C-PCM": 180.1}, {"member": "HF with H₃O⁺", "note": "Associative. Its zero leaves out the coming together of HF and H₃O⁺ from a dilute bath, whose free energy is +21 kJ/mol by ωB97M-V at 1 mol/L, from three waters round each.", "ωB97M-V": 157.8, "PBE0-D3(BJ)": 158.7, "r²SCAN-D4": 147.0, "LC-ωPBE-D3(BJ)": 161.3, "ωB97M-V in C-PCM": 157.4}, {"member": "F⁻ with NH₄⁺", "note": "Associative. Its zero leaves out the coming together of F⁻ and NH₄⁺ from a dilute bath, whose free energy is −6 kJ/mol by ωB97M-V at 1 mol/L, from three waters round each.", "ωB97M-V": 176.4, "PBE0-D3(BJ)": 173.2, "r²SCAN-D4": 161.4, "LC-ωPBE-D3(BJ)": 190.2, "ωB97M-V in C-PCM": 168.8}, {"member": "H₃PO₄", "note": "Direct. Its record lists a doubt.", "ωB97M-V": 180.4, "PBE0-D3(BJ)": 175.9, "r²SCAN-D4": 164.6, "LC-ωPBE-D3(BJ)": 179.0, "ωB97M-V in C-PCM": 182.8}, {"member": "water, helped by NH₃", "note": "Associative.", "ωB97M-V": 153.6, "PBE0-D3(BJ)": 148.9, "r²SCAN-D4": 141.0, "LC-ωPBE-D3(BJ)": 159.4, "ωB97M-V in C-PCM": 156.5}, {"member": "water, helped by ethylenediamine", "note": "Associative.", "ωB97M-V": 147.9, "PBE0-D3(BJ)": 147.8, "r²SCAN-D4": 140.4, "LC-ωPBE-D3(BJ)": 154.6, "ωB97M-V in C-PCM": 148.0}, {"member": "OH⁻ with N(CH₃)₄⁺", "note": "Associative. Its zero leaves out the coming together of C₄H₁₂N⁺ and OH⁻ from a dilute bath, whose free energy is +6 kJ/mol by ωB97M-V at 1 mol/L, from three waters round each. Its record lists a doubt.", "ωB97M-V": 131.2, "PBE0-D3(BJ)": 136.2, "r²SCAN-D4": 133.6, "LC-ωPBE-D3(BJ)": 142.2, "ωB97M-V in C-PCM": 125.8}, {"member": "NH₂O⁻", "note": "Associative. Its record lists a doubt.", "ωB97M-V": 146.8, "PBE0-D3(BJ)": 154.3, "r²SCAN-D4": 148.8, "LC-ωPBE-D3(BJ)": 157.3, "ωB97M-V in C-PCM": 148.5}, {"member": "H₂O₂, as an oxidant", "note": "Oxidation in several steps.", "ωB97M-V": 170.5, "PBE0-D3(BJ)": 155.0, "r²SCAN-D4": 113.6, "LC-ωPBE-D3(BJ)": 195.7, "ωB97M-V in C-PCM": 172.1}, {"member": "HO₂⁻, as an oxidant", "note": "Oxidation in several steps.", "ωB97M-V": 132.8, "PBE0-D3(BJ)": 117.5, "r²SCAN-D4": 77.5, "LC-ωPBE-D3(BJ)": 163.8, "ωB97M-V in C-PCM": 126.4}, {"member": "peracetic acid, as an oxidant", "note": "Oxidation in several steps. Its record lists a doubt.", "ωB97M-V": 161.4, "PBE0-D3(BJ)": 138.2, "r²SCAN-D4": 95.7, "LC-ωPBE-D3(BJ)": 183.9, "ωB97M-V in C-PCM": 168.9}, {"member": "H₂O₂ with F⁻, as an oxidant", "note": "Oxidation in several steps. Its zero leaves out the coming together of F⁻ and H₂O₂ from a dilute bath, whose free energy is −6 kJ/mol by ωB97M-V at 1 mol/L, from three waters round each.", "ωB97M-V": 176.3, "PBE0-D3(BJ)": 157.0, "r²SCAN-D4": 117.9, "LC-ωPBE-D3(BJ)": 197.3, "ωB97M-V in C-PCM": 171.0}, {"member": "H₂SO₅, as an oxidant", "note": "Oxidation in several steps. Its zero leaves out the coming together of HSO₅⁻ and H₃O⁺ from a dilute bath, whose free energy is +20 kJ/mol by ωB97M-V at 1 mol/L, from three waters round each.", "ωB97M-V": 156.9, "PBE0-D3(BJ)": 132.4, "r²SCAN-D4": 94.7, "LC-ωPBE-D3(BJ)": 174.2, "ωB97M-V in C-PCM": 158.9}]}, {"quantity": "the path's highest free energy above the separate reactants at 25 °C, in kJ/mol", "methods_and_checks": ["Each cluster is a free molecule, whose name gives the bond that breaks after a dash, or as atoms 1 and 2 of its SMILES, and one step's rate isn't a film's etch rate. The functionals' values are def2-TZVPD single points by PySCF 2.15.1, in SMD water unless another continuum is named, on B3LYP-D4's structures, which a learned potential proposed, and with B3LYP-D4's vibrations. Any CCSD(T) is Psi4 1.11's DLPNO, with MP2's correction to the basis limit and ωB97M-V's solvation. The separate reactants are the cluster alone, and the etchant with its waters, each at 1 mol/L but for water, which is pure. Every method's barrier is along the path whose top is the lowest found by ωB97M-V, though it may start from a minimum beside that path, and every method's highest free energy is on that same path, which needn't be the lowest by the other methods. These calculations missed their check against measurements. ωB97M-V's barriers are 13 kJ/mol (17%) off on average for molecules in water, and order 49 of 53 clearly different pairs rightly, but its differences are about as far off as the measured ones are large. Against films' etch rates it's 27 kJ/mol (30%) off for Si, Ge and their compounds, and 44 (54%) too low for metals' oxides. It orders only 24 of 35 clear pairs of films rightly, and wrongly makes nitride faster than silica in dilute HF, and Ge slower than Si in H₂O₂.", {"for": ["OH⁻", "H₃O⁺ (hydrolysis)", "water, helped by NH₃", "water, helped by ethylenediamine", "OH⁻ with N(CH₃)₄⁺"], "about": "Water's own path also runs in such a bath, so a barrier above water's doesn't mean that this etchant slows the step."}, {"for": ["H₃O⁺ (hydrolysis)"], "about": "H₃O⁺ has to stay beside the bond, and one of its own few waters attacks, so its barrier is probably higher than in a bath. "}, {"for": ["two HF", "HF with H₃O⁺", "F⁻ with NH₄⁺", "OH⁻ with N(CH₃)₄⁺", "H₂O₂ with F⁻, as an oxidant", "H₂SO₅, as an oxidant"], "about": "The etchant's parts start together, and the cost of bringing them together from a dilute bath is left out."}, {"for": ["H₂O₂, as an oxidant", "HO₂⁻, as an oxidant", "peracetic acid, as an oxidant", "H₂O₂ with F⁻, as an oxidant", "H₂SO₅, as an oxidant"], "about": "In our oxidations by peroxides, ωB97M-V is on average 14 kJ/mol (about 12% of the barrier) above CCSD(T) at 100 highest saddles whose O–O is over 1.7 Å, by up to 49, but on average level with it at 292 shorter ones. So a barrier with a long O–O is probably too high, and its choice between two mechanisms with unlike O–O lengths is unreliable."}, {"for": ["H₂O₂, as an oxidant", "HO₂⁻, as an oxidant", "peracetic acid, as an oxidant", "H₂O₂ with F⁻, as an oxidant", "H₂SO₅, as an oxidant"], "about": "The products' complex is the lowest oxidised form that was found, which may lie further steps beyond the last saddle."}], "members": [{"member": "water", "ωB97M-V": 199.3, "PBE0-D3(BJ)": 193.4, "r²SCAN-D4": 180.0, "LC-ωPBE-D3(BJ)": 202.6, "CCSD(T)": 211.1, "ωB97M-V in C-PCM": 205.2}, {"member": "OH⁻", "ωB97M-V": 119.1, "PBE0-D3(BJ)": 126.6, "r²SCAN-D4": 119.0, "LC-ωPBE-D3(BJ)": 137.8, "CCSD(T)": 123.6, "ωB97M-V in C-PCM": 118.9}, {"member": "H₃O⁺ (hydrolysis)", "PBE0-D3(BJ)": 168.3, "r²SCAN-D4": 160.3, "LC-ωPBE-D3(BJ)": 179.6, "CCSD(T)": 185.1, "ωB97M-V in C-PCM": 174.2}, {"member": "HF", "ωB97M-V": 162.5, "PBE0-D3(BJ)": 161.4, "r²SCAN-D4": 146.2, "LC-ωPBE-D3(BJ)": 164.0, "CCSD(T)": 172.4, "ωB97M-V in C-PCM": 170.2}, {"member": "F⁻", "ωB97M-V": 164.2, "PBE0-D3(BJ)": 163.1, "r²SCAN-D4": 151.3, "LC-ωPBE-D3(BJ)": 179.7, "CCSD(T)": 166.1, "ωB97M-V in C-PCM": 158.4}, {"member": "HF₂⁻", "ωB97M-V": 163.5, "PBE0-D3(BJ)": 164.8, "r²SCAN-D4": 146.7, "LC-ωPBE-D3(BJ)": 169.4, "ωB97M-V in C-PCM": 167.4}, {"member": "two HF", "ωB97M-V": 170.9, "PBE0-D3(BJ)": 169.4, "r²SCAN-D4": 151.3, "LC-ωPBE-D3(BJ)": 172.9, "ωB97M-V in C-PCM": 180.1}, {"member": "HF with H₃O⁺", "ωB97M-V": 157.8, "PBE0-D3(BJ)": 158.7, "r²SCAN-D4": 147.0, "LC-ωPBE-D3(BJ)": 161.3, "ωB97M-V in C-PCM": 157.4}, {"member": "F⁻ with NH₄⁺", "ωB97M-V": 176.4, "PBE0-D3(BJ)": 173.2, "r²SCAN-D4": 161.4, "LC-ωPBE-D3(BJ)": 190.2, "ωB97M-V in C-PCM": 168.8}, {"member": "H₃PO₄", "ωB97M-V": 180.4, "PBE0-D3(BJ)": 175.9, "r²SCAN-D4": 164.6, "LC-ωPBE-D3(BJ)": 179.0, "ωB97M-V in C-PCM": 182.8}, {"member": "water, helped by NH₃", "ωB97M-V": 153.6, "PBE0-D3(BJ)": 148.9, "r²SCAN-D4": 141.0, "LC-ωPBE-D3(BJ)": 159.4, "ωB97M-V in C-PCM": 156.5}, {"member": "water, helped by ethylenediamine", "ωB97M-V": 147.9, "PBE0-D3(BJ)": 145.0, "r²SCAN-D4": 137.1, "LC-ωPBE-D3(BJ)": 154.6, "ωB97M-V in C-PCM": 148.0}, {"member": "OH⁻ with N(CH₃)₄⁺", "ωB97M-V": 118.8, "PBE0-D3(BJ)": 122.5, "r²SCAN-D4": 118.5, "LC-ωPBE-D3(BJ)": 133.0, "ωB97M-V in C-PCM": 109.2}, {"member": "NH₂O⁻", "ωB97M-V": 132.6, "PBE0-D3(BJ)": 136.8, "r²SCAN-D4": 130.0, "LC-ωPBE-D3(BJ)": 145.6, "ωB97M-V in C-PCM": 129.0}, {"member": "H₂O₂, as an oxidant", "ωB97M-V": 170.5, "PBE0-D3(BJ)": 155.0, "r²SCAN-D4": 113.6, "LC-ωPBE-D3(BJ)": 195.7, "ωB97M-V in C-PCM": 172.1}, {"member": "HO₂⁻, as an oxidant", "ωB97M-V": 132.8, "PBE0-D3(BJ)": 114.6, "r²SCAN-D4": 72.0, "LC-ωPBE-D3(BJ)": 163.8, "ωB97M-V in C-PCM": 123.5}, {"member": "peracetic acid, as an oxidant", "ωB97M-V": 161.4, "PBE0-D3(BJ)": 138.2, "r²SCAN-D4": 95.7, "LC-ωPBE-D3(BJ)": 183.9, "ωB97M-V in C-PCM": 168.9}, {"member": "H₂O₂ with F⁻, as an oxidant", "ωB97M-V": 176.3, "PBE0-D3(BJ)": 157.0, "r²SCAN-D4": 117.9, "LC-ωPBE-D3(BJ)": 197.3, "ωB97M-V in C-PCM": 171.0}, {"member": "H₂SO₅, as an oxidant", "ωB97M-V": 156.9, "PBE0-D3(BJ)": 132.4, "r²SCAN-D4": 94.7, "LC-ωPBE-D3(BJ)": 174.2, "ωB97M-V in C-PCM": 158.9}]}, {"quantity": "the free energy of the whole reaction with the neutral reagent, between separate molecules with no explicit water at 25 °C, in kJ/mol", "methods_and_checks": ["Each cluster is a free molecule, whose name gives the bond that breaks after a dash, or as atoms 1 and 2 of its SMILES, and one step's rate isn't a film's etch rate. The functionals' values are def2-TZVPD single points by PySCF 2.15.1, in SMD water unless another continuum is named, on B3LYP-D4's structures, which a learned potential proposed, and with B3LYP-D4's vibrations. Any CCSD(T) is Psi4 1.11's DLPNO, with MP2's correction to the basis limit and ωB97M-V's solvation. The separate reactants are the cluster alone, and the etchant with its waters, each at 1 mol/L but for water, which is pure.", "Against eight measured equilibria, ωB97M-V's net reactions are 28 kJ/mol (109%) too favourable for the four in which HF replaces a borate's OH, and 6 (47%) off on average for the rest.", {"for": ["HF"], "about": "Against the NBS tables (Wagman et al., J. Phys. Chem. Ref. Data 11, Suppl. 2, 1982), ωB97M-V in SMD hydrates a lone HF 14 kJ/mol (43%) too weakly, and a water 4 kJ/mol (16%) too strongly, which by itself makes the side with HF too high."}], "members": [{"member": "water", "ωB97M-V": -99.1, "PBE0-D3(BJ)": -93.6, "r²SCAN-D4": -103.5, "LC-ωPBE-D3(BJ)": -94.5, "CCSD(T)": -100.4, "ωB97M-V in C-PCM": -107.3}, {"member": "HF", "ωB97M-V": -132.0, "PBE0-D3(BJ)": -125.2, "r²SCAN-D4": -138.4, "LC-ωPBE-D3(BJ)": -126.3, "CCSD(T)": -134.4, "ωB97M-V in C-PCM": -138.0}, {"member": "H₃PO₄", "ωB97M-V": -91.3, "PBE0-D3(BJ)": -86.6, "r²SCAN-D4": -93.6, "LC-ωPBE-D3(BJ)": -90.6, "CCSD(T)": -93.2, "ωB97M-V in C-PCM": -96.7}, {"member": "H₂O₂, as an oxidant", "ωB97M-V": -326.9, "PBE0-D3(BJ)": -320.6, "r²SCAN-D4": -323.4, "LC-ωPBE-D3(BJ)": -326.1, "CCSD(T)": -336.6, "ωB97M-V in C-PCM": -328.5}, {"member": "peracetic acid, as an oxidant", "ωB97M-V": -330.2, "PBE0-D3(BJ)": -321.6, "r²SCAN-D4": -317.3, "LC-ωPBE-D3(BJ)": -330.5, "CCSD(T)": -337.2, "ωB97M-V in C-PCM": -329.9}, {"member": "H₂SO₅, as an oxidant", "ωB97M-V": -349.0, "PBE0-D3(BJ)": -342.6, "r²SCAN-D4": -338.0, "LC-ωPBE-D3(BJ)": -351.8, "CCSD(T)": -356.4, "ωB97M-V in C-PCM": -349.8}], "agreement": {"margin": 4.0, "all methods": {"on_each_member's_sign": {"agree": 6, "disagree": 0}, "on_each_pair's_order": {"agree": 13, "disagree": 1, "too_close_to_tell": 1}}, "PBE0-D3(BJ) against ωB97M-V": {"on_each_member's_sign": {"agree": 6, "disagree": 0}, "on_each_pair's_order": {"agree": 14, "disagree": 0, "too_close_to_tell": 1}, "mean_difference": 6.38, "mean_absolute_difference_as_percent_of_the_mean_size": 2.9, "mean_absolute_difference_in_changes_between_members_as_percent_of_their_mean_size": 1.1}, "r²SCAN-D4 against ωB97M-V": {"on_each_member's_sign": {"agree": 6, "disagree": 0}, "on_each_pair's_order": {"agree": 14, "disagree": 0, "too_close_to_tell": 1}, "mean_difference": 2.38, "mean_absolute_difference_as_percent_of_the_mean_size": 3.0, "mean_absolute_difference_in_changes_between_members_as_percent_of_their_mean_size": 6.8}, "LC-ωPBE-D3(BJ) against ωB97M-V": {"on_each_member's_sign": {"agree": 6, "disagree": 0}, "on_each_pair's_order": {"agree": 13, "disagree": 0, "too_close_to_tell": 2}, "mean_difference": 1.45, "mean_absolute_difference_as_percent_of_the_mean_size": 1.1, "mean_absolute_difference_in_changes_between_members_as_percent_of_their_mean_size": 2.6}, "CCSD(T) against ωB97M-V": {"on_each_member's_sign": {"agree": 6, "disagree": 0}, "on_each_pair's_order": {"agree": 14, "disagree": 0, "too_close_to_tell": 1}, "mean_difference": -4.95, "mean_absolute_difference_as_percent_of_the_mean_size": 2.2, "mean_absolute_difference_in_changes_between_members_as_percent_of_their_mean_size": 2.9}, "ωB97M-V in C-PCM against ωB97M-V": {"on_each_member's_sign": {"agree": 6, "disagree": 0}, "on_each_pair's_order": {"agree": 14, "disagree": 0, "too_close_to_tell": 1}, "mean_difference": -3.62, "mean_absolute_difference_as_percent_of_the_mean_size": 1.7, "mean_absolute_difference_in_changes_between_members_as_percent_of_their_mean_size": 2.8}}}]}